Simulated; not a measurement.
{"formula": "InSb4F13", "space_group": "I-4", "property": "Mössbauer parameters", "of": {"nucleus": "121Sb"}, "method": {"name": "r²SCAN", "program": "dft", "known_error": "In our tests its isomer shifts missed 16 measured ones by 0.5 mm/s on average, and its quadrupole couplings missed 83 measured ones of various elements, three of them Sb's, by 10% in the median."}, "notes": ["The parameters are for atoms at rest. Velocities are for the γ ray of 37.13 keV. The coupling is eQVzz, for the ground level's tabulated quadrupole moment Q of −543 mb (Stone, IAEA, INDC(NDS)-0833, 2021).", "The isomer shift is against InSb, from the density at the nucleus by a straight line that is fitted to the measured shifts of 16 sites. In our tests that line put InSb itself at +0.47 mm/s, and not at zero. How well it ranks similar crystals hasn't been tested.", "Spin–orbit coupling is left out, which can move the gradients at and beside In and Sb. In our tests it moved some heavy elements' by next to nothing, and Bi's in Bi₂Se₃ by over half.", "The remaining notes are on the crystal's structure and ground state.", "The gap of a halide in r²SCAN is typically 25 to 35% too narrow, by our tests."], "values": {"sites": {"Sb": {"isomer_shift_mm_per_s": -6.79, "quadrupole_coupling_mm_per_s": 16.22, "Vzz_1e21_V_per_m2": -37.0, "asymmetry": 0.12, "Vzz_axis": "at right angles to c"}}}, "structure": {"cell": {"a": 9.563, "c": 6.526}, "sites": [["In", "2a", 0, 0, 0], ["Sb", "8g", 0.0228, 0.2999, 0.4968], ["F", "2c", 0, 0.5, 0.25], ["F", "8g", 0.0715, 0.8494, 0.6578], ["F", "8g", 0.082, 0.3686, 0.9022], ["F", "8g", 0.0996, 0.7658, 0.2787]], "relaxed_in": "r²SCAN", "starting_structure": "a guess, made by putting other elements into another crystal's structure, and relaxing or resizing it with learned potentials"}, "ground_state": {"method": "r²SCAN", "program": "dft", "energy_above_hull_meV_per_atom": 44, "magnetic_order": "none"}, "notes_on_the_results": {"notes": ["By Löwdin's projections, Sb's valence shell holds 1.79 s and 1.48 p electrons, of which the p orbital along the axis of Vzz holds 0.65 electrons, and the two across it 0.41 each on average. These counts move charge from anions to cations, so they compare only between sites with like neighbours, and to about 0.03 electron. In our tests such counts followed large changes of a gradient, but not always those of about 10%. In a few test crystals an s electron was worth about −19 mm/s of shift, and a p electron +1."]}, "run_times": {"this_property": ["r²SCAN single point with electric field gradients (18 atoms, 160 k-points): 30 s on 4 vCPUs (AMD EPYC).", "r²SCAN single point (18 atoms, 160 k-points): 39 s on 4 vCPUs (AMD EPYC).", "Together these used 4.6 vCPU-minutes."]}}